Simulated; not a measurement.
{"formula": "V3InSb5", "space_group": "P6/mmm", "property": "magnetic ground state among collinear orders", "method": {"name": "r²SCAN+rVV10", "program": "dft", "known_error": "On metals of V to Ni other than oxides and halides in our tests, it told rightly whether a magnet has a net moment or is an antiferromagnet in 82 of 96, made strong magnets' net moments 14% too large on average, and gave moments to 13 of 22 that have no magnetic order. Its competing phases and elements may have used any of our builds. Put on one zero, their energies agreed within 0.13 meV per atom in nine of ten, but about one magnetic run in fifty ended in another state."}, "notes": ["The moments are spins alone, and a site's is that within a sphere whose radius is about 0.4 of its atom's shortest bond.", "The values with spin–orbit coupling rest on a further run, with no atom moved and the spins started along c. All the others leave it out.", "The polarisation is averaged over about 0.1 eV.", "Moments that are too large can reverse the polarisation's sign, as they do in iron.", "In our tests, without rVV10, r²SCAN made most magnetic metals' net moments too large, a few by over half. A weak moment can be several times too large, and even a large one may not be real."], "caution": "Some of these results are doubtful; see the notes after them.", "values": {"magnetic_order": "ferrimagnetic", "kind_of_order_is_decided_in_this_method": false, "net_moment_μB_per_formula_unit": 0.48, "magnetisation_T": 0.026, "site_moments_μB": {"V": [0.75, -1.08], "In": 0.04}, "spin_polarisation_at_fermi_level_percent": 21, "with_spin_orbit": {"sizes_of_spin_moments_μB": {"V": {"from": 0.76, "to": 1.1}}, "net_spin_moment_μB_per_formula_unit": 0.5}, "without_it_on_the_same_k_points": {"sizes_of_spin_moments_μB": {"V": {"from": 0.76, "to": 1.1}}, "net_spin_moment_μB_per_formula_unit": 0.51}, "list_of_orders": [{"order": "the ground state's order (spins opposed in 2/3 of the V–V pairs at 2.70 Å)", "energy_meV_per_magnetic_atom": -22}, {"order": "spins opposed in all of the V–V pairs at 2.70 Å (0.8 μB on only 2/3 of the V)", "energy_meV_per_magnetic_atom": -7.8}, {"order": "parallel spins (0.2 μB on V)", "energy_meV_per_magnetic_atom": 0}]}, "structure": {"cell": {"a": 5.415, "c": 8.583}, "sites": [["V", "3f", 0.5, 0, 0], ["In", "1b", 0, 0, 0.5], ["Sb", "1a", 0, 0, 0], ["Sb", "4h", "1/3", "2/3", 0.2686]], "relaxed_in": "r²SCAN+rVV10", "starting_structure": "a calculated one from the Open Quantum Materials Database"}, "ground_state": {"method": "r²SCAN+rVV10", "program": "dft", "energy_above_hull_meV_per_atom": 153}, "notes_on_the_results": {"notes": ["By their coarse meshes of k-points, the list's energies can be several meV off.", "The magnetic order is undecided, since most of the net moment is that of V spins, alone or in chains or layers, on which the other spins' couplings largely cancel, and no order was obtained that differs only in that these alternate. The values are for the one that ends lowest. Spins are opposed in 2/3 of the V–V pairs at 2.71 Å.", "This is the lowest state found from seven collinear starts. The list's distances and energies, per V, are from rougher runs with fewer k-points, on the structure relaxed from parallel spins. With the two compared states relaxed and with the full k-points, this state lies 29 meV per V below parallel spins.", "This order opposes as many of the nearest spins as it can, but they form triangles, whose three spins can't all be opposed. So a non-collinear order, which this search leaves out, may be lower.", "In its magnetic order, a distortion strains the crystal by up to 0.4% and shifts atoms by up to 0.01 Å, which is averaged out in the structure that is given."]}}